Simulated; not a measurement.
{"formula": "Cu5Ga3", "space_group": "Cmmm", "property": "orbital make-up of the electronic states", "method": {"name": "r²SCAN, with Löwdin's projections of the states", "program": "our DFT code", "known_error": "In our tests on 61 crystals, our DFT code and VASP agreed within 0.05 eV on a centre and 1 point on a share nine times in ten, but another choice of orbitals often changes a share by 10 to 60% of itself, and typically moves a centre by 0.1 eV, or by 0.3 for an early metal's d and 0.7 for a metal's p."}, "notes": ["Our DFT code projects the states on free atoms' orbitals, made orthogonal by Löwdin's method, and our own script averages over energy, so counts and shares are approximate.", "A shell's centre is the mean energy of the middle 80% of its filled states, over all its element's atoms, and its marks are the means around their 10% and 90% points. Its count includes its share of the bonds, so a formally empty shell has one too.", "Energies are from the Fermi level, and states are counted down to −12 eV, or −17 for Ga 4s and Ga 4p. A shell may have gaps between its marks, so its centre is a mean and needn't be a level. Weight in a distant band can pull a mark far out, and the centre too.", "Densities of states are of both spins, and are converged to about 5%, except beside narrow peaks and in dips. Those at the Fermi level are averaged over about 0.1 eV, so beside a steep edge they take in its tail.", "The rest of the states lies in shells that aren't named, such as most elements' outer s, or in no orbital, as between the atoms. Most metals' empty p shells aren't projected on, so their neighbours' counts and shares take in part of that weight."], "values": {"filled_shells": {"Cu 3d": {"electrons_per_atom": 9.7, "centre_eV": -3.66, "lower_mark_eV": -4.9, "upper_mark_eV": -2.6}, "Ga 4s": {"electrons_per_atom": 1.2, "centre_eV": -7.29, "lower_mark_eV": -10.8, "upper_mark_eV": -1.6}, "Ga 4p": {"electrons_per_atom": 2.7, "centre_eV": -4.37, "lower_mark_eV": -8.8, "upper_mark_eV": -0.8}}, "states_at_the_fermi_level_per_eV_per_atom": 0.27, "mean_states_per_eV_per_atom_in_ranges_from_the_fermi_level": {"−1.5 to 0 eV": 0.31, "−0.3 to 0 eV": 0.27, "0 to 0.3 eV": 0.27, "0 to 1.5 eV": 0.26}, "shares_at_the_fermi_level_percent": {"Ga 4p": 46, "Cu 3d": 22, "Ga 4s": 15, "the rest": 17}, "states_at_the_fermi_level_per_eV_per_atom_of_its_element": {"Cu 3d": 0.096, "Ga 4s": 0.11, "Ga 4p": 0.33}}, "structure": {"cell": {"a": 7.175, "b": 7.525, "c": 3.753}, "sites": [["Cu", "2a", 0, 0, 0], ["Cu", "4e", 0.25, 0.25, 0], ["Cu", "4h", 0.26, 0, 0.5], ["Ga", "2b", 0.5, 0, 0], ["Ga", "4j", 0, 0.2303, 0.5]], "relaxed_in": "r²SCAN", "starting_structure": "a calculated one from the Alexandria database"}, "ground_state": {"method": "r²SCAN", "program": "our DFT code", "energy_above_hull_meV_per_atom": 57, "magnetic_order": "none"}, "notes_on_the_results": {"notes": ["Within 1.5 eV of the Fermi level the density of states, per eV and atom and averaged over about 0.1 eV, is highest (0.40) at the lower end of that range. Within 1.5 eV of the Fermi level it is lowest (0.22) at +0.60 eV."]}, "run_times": {"this_property": ["Our DFT code, r²SCAN single point with density of states (8 atoms, 490 k-points, 3,042-point k-mesh for the density of states): 27 s on 16 vCPUs (Intel Xeon)."]}}